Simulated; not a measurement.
{"formula": "BeZnGe2As4", "space_group": "I-4", "property": "piezoelectric response", "method": {"name": "r²SCAN, from the Berry phases and stresses of strained cells, the Born charges and the vibrations at Γ, at 0 K", "program": "dft", "known_error": "In our tests of r²SCAN on three crystals like wurtzite, d₃₃ was 2 to 20% from the measured one, and a soft crystal's coefficients, or those whose electrons' and atoms' parts largely cancel, can be much further off."}, "notes": ["The coefficients are the independent ones of one domain, in Voigt's notation, with x along a and y in the plane of a and b. e is for a held strain, and d for a free crystal."], "caution": "Some of these results are doubtful; see the notes after them.", "structure": {"cell": {"a": 5.53, "c": 11.049}, "sites": [["Be", "2a", 0, 0, 0], ["Zn", "2c", 0, 0.5, 0.25], ["Ge", "2b", 0, 0, 0.5], ["Ge", "2d", 0, 0.5, 0.75], ["As", "8g", 0.2363, 0.2369, 0.12]], "relaxed_in": "r²SCAN", "starting_structure": "a calculated one from the Open Quantum Materials Database"}, "values": {"largest_longitudinal_e_C_per_m2": 0.16, "largest_longitudinal_d_pC_per_N": 1.2, "largest_shear_d_pC_per_N": 2.4, "size_of_hydrostatic_d_pC_per_N": 0.0, "largest_longitudinal_g_mV_m_per_N": 10.4, "largest_thickness_coupling_k2_percent": 0.1, "largest_shear_thickness_coupling_k2_percent": 0.3, "largest_clamped_film_e31f_C_per_m2": 0.15, "largest_harvesting_figure_GPa": 0.2, "e_C_per_m2": {"e14": -0.13, "e15": 0.02, "e31": 0.03, "e36": -0.15}, "d_pC_per_N": {"d14": -2.0, "d15": 0.4, "d31": 0.4, "d36": -2.3}, "elastic_constants_GPa": {"C11": 121, "C12": 49.4, "C13": 49.3, "C33": 123, "C44": 63.3, "C66": 62.9, "C16": -0.3}}, "ground_state": {"method": "r²SCAN", "program": "dft", "energy_above_hull_meV_per_atom": 9, "magnetic_order": "none"}, "notes_on_the_results": {"notes": ["The longitudinal e is largest in size along (x, y, z) = (0.52, 0.63, 0.58), at −0.16 C/m². Of that, −0.63 comes from the electrons with the atoms held, and +0.47 from the atoms' shifts.", "A plate's most nearly longitudinal thickness vibration has a coupling k² of up to 0.1%, with the plate's normal along (x, y, z) = (0.51, 0.64, 0.57). Along it, the static permittivity with the cell held is 13.5, and the stiffness against stretching is 157 GPa. A shear thickness vibration's k² is up to 0.3%, with the normal along (x, y, z) = (−0.07, 0.71, 0.71). Its motion is along (x, y, z) = (1.00, 0.06, 0.06), with an e of 0.14 C/m² in size and a stiffness at zero field of 62.7 GPa. The static permittivity along that normal is 13.5.", "In a film that its substrate holds in the plane, the transverse coefficient e₃₁,f, which is the charge on its faces for a stretch in the plane, is up to 0.15 C/m² in size, with the film's normal along c. With that normal, e₃₁,f is −0.15 C/m² for a stretch along (x, y, z) = (0.64, 0.77, 0.00), against +0.15 for one across that. Of the −0.15, −0.56 comes from the electrons with the atoms held, and +0.41 from the atoms' shifts. The harvesting figure e₃₁,f²/ε is up to 0.2 GPa, with the normal along c, where the film's relative permittivity is 13.7.", "In size, the largest longitudinal d is 1.2 pC/N, along (x, y, z) = (0.51, 0.64, 0.58). The largest voltage coefficient g of a plate with electrodes on its faces, which is d over the free crystal's permittivity, both along its normal, is 10.4 mV m/N, along (x, y, z) = (0.51, 0.64, 0.57). The largest shear coefficient of any cut is 2.4 pC/N in size, with the field along c, and the shear in the plane normal to the field. The crystal isn't polar, so an equal pressure on all sides gives no polarisation.", "The electrons' and the atoms' parts largely cancel, so e and the figures that follow from it are rough.", "The remaining notes are on the crystal's structure and ground state.", "At its size, the gap in r²SCAN is typically 20 to 40% too narrow, by our tests, and can be under half the real one."]}, "run_times": {"this_property": ["r²SCAN DFPT Γ-point phonons, permittivity and Born charges with their ground state (8 atoms, 128 k-points, 432-point k-mesh for the density and further k-points of its own for the field's response): 2.1 min on 16 vCPUs (AMD EPYC).", "r²SCAN single point with Berry-phase polarisation, 5 runs (8 atoms, 6×6×6 k-mesh): 35 to 72 s each on 4 vCPUs (AMD EPYC), summing to 4.7 min.", "Together these used 52 vCPU-minutes."]}}